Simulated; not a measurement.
{"formula": "K2CaSn2S4", "space_group": "C2/m", "property": "relaxed structure and formation energy", "method": {"name": "r²SCAN+rVV10", "program": "dft", "known_error": "On layered crystals in our tests, it missed measured formation enthalpies by 0.08 eV per atom and volumes by 1.9% on average. Its competing phases and elements may have used any of our builds. Put on one zero, their energies agreed within 0.13 meV per atom in nine of ten, but about one magnetic run in fifty ended in another state."}, "notes": ["A learned potential took the relaxation's first steps, and DFT finished it. No distortion of lower symmetry was looked for, except any that an order of spins or orbitals brings, so the crystal may be unstable against one.", "The values with spin–orbit coupling rest on a further run, with no atom moved. All the others leave it out.", "The hull is built from a list of measured and predicted phases of these elements, in the same method. Most of those were relaxed by a learned potential and then loosely by DFT, which in a few left the potential's cell as it was.", "A label such as S1 counts that element's sites, in the structure's order.", "The formation energy is relative to bcc K, fcc Ca, grey Sn and orthorhombic S₈.", "Our list of phases has no other structure of this formula, so none was compared.", "The gap in r²SCAN+rVV10 is typically 20 to 30% too narrow, by our tests."], "structure": {"cell": {"a": 16.222, "b": 4.045, "c": 9.95, "beta": 125.04}, "sites": [["K", "4i", 0.1192, 0, 0.779], ["Ca", "2a", 0, 0, 0], ["Sn", "4i", 0.2881, 0, 0.6518], ["S", "4i", 0.2116, 0, 0.1709], ["S", "4i", 0.4711, 0, 0.7773]], "relaxed_in": "r²SCAN+rVV10", "before_relaxation": {"source": "a calculated one from the Alexandria database", "space_group": "C2/m", "cell": {"a": 16.373, "b": 4.093, "c": 10.571, "beta": 125.8}, "sites": [["K", "4i", 0.1225, 0, 0.7944], ["Ca", "2a", 0, 0, 0], ["Sn", "4i", 0.2899, 0, 0.6547], ["S", "4i", 0.2152, 0, 0.1814], ["S", "4i", 0.4765, 0, 0.7934]]}}, "values": {"formation_energy_eV_per_atom": -1.251, "energy_above_hull_meV_per_atom": 48, "cohesive_energy_eV_per_atom": 3.84, "band_gap_eV": 1.32, "gap_is_direct": false, "least_direct_gap_eV": 1.38, "density_g_per_cm3": 3.01, "volume_Å3_per_atom": 29.7, "magnetic_order": "none", "formation_energy_with_spin_orbit_eV_per_atom": -1.248, "band_gap_with_spin_orbit_eV": 1.3, "least_direct_gap_with_spin_orbit_eV": 1.36, "dimensions_of_bonding": 2, "is_polar": false, "nearest_neighbours_Å": {"Sn–S": 2.47, "Ca–S": 2.82, "K–S": 3.13}, "neighbours": {"K": "5 S (2 at 3.13, 2 at 3.21 and 1 at 3.28 Å) [distorted KS₅ square pyramid]", "Ca": "6 S (2 at 2.82 and 4 at 2.83 Å) [CaS₆ octahedron, angles 86 to 94°]", "Sn": "3 S (1 at 2.47 and 2 at 2.68 Å) [SnS₃ trigonal pyramid]", "S1": "2 Sn at 2.68 Å, 1 Ca at 2.82 Å and 3 K (2 at 3.21 and 1 at 3.28 Å)", "S2": "1 Sn at 2.47 Å, 2 Ca at 2.83 Å and 2 K at 3.13 Å"}, "shortest_distances_of_other_pairs_Å": {"Sn–Sn": 3.23, "K–Sn": 3.62, "K–Ca": 3.67, "Ca–Sn": 3.77}, "lowest_mixture_of_other_formulas": [{"formula": "K3SnS3", "space_group": "P2_1/c", "share_of_atoms": 0.518, "formation_energy_eV_per_atom": -1.217, "structure_is_by_analogy": true}, {"formula": "CaS", "space_group": "Fm-3m", "share_of_atoms": 0.222, "formation_energy_eV_per_atom": -2.485, "structure_is_from": "the Materials Project"}, {"formula": "SnS", "space_group": "Pnma", "share_of_atoms": 0.222, "formation_energy_eV_per_atom": -0.522, "structure_is_from": "the Materials Project"}, {"formula": "Sn", "share_of_atoms": 0.037}], "energy_above_that_mixture_meV_per_atom": 48}, "notes_on_the_results": {"notes": ["Through its 6 S, Ca shares edges with 2 Ca and 4 Sn. Through its 3 S, Sn shares edges with 2 Ca, and corners with 2 Sn (Sn–S–Sn 98°). That count leaves out K.", "The strongest bonds, judged by their lengths, form layers, and the shortest contact between those is Sn–Sn at 3.23 Å.", "No moments survive from a start with parallel spins.", "The band gap is indirect, from a point near k = (0.08, 0.09, −0.02) to a point near k = (0.32, 0, 0.05). At their nearest, the two edges' k-points lie 0.21 Å⁻¹ apart. The least direct gap lies at Γ. Here k is in the reciprocal axes of the conventional cell."]}, "run_times": {"relaxation_and_ground_state": ["The learned potential PET-MAD, first guess at the structure, which DFT may not use (9 atoms): 15 s on 4 vCPUs (AMD EPYC).", "r²SCAN+rVV10 single point, 2 runs (9 atoms): 6 s (24 k-points) and 12 s (40 k-points, spin-polarised) on 4 vCPUs (AMD EPYC).", "r²SCAN+rVV10 relaxation, 3 runs (9 atoms): from 5 s (40 k-points, 2 steps) to 20 s (40 k-points, 10 steps) on 16 vCPUs, summing to 33 s.", "r²SCAN+rVV10 single point with band energies (9 atoms, 40 k-points, bands at 89 k-points): 5 s on 16 vCPUs (AMD EPYC).", "r²SCAN+rVV10 single point with band energies, 2 runs (9 atoms, 40 k-points): 8 s (bands at 21 k-points) and 8 s (bands at 26 k-points) on 4 vCPUs (AMD EPYC).", "r²SCAN+rVV10+SOC single point with band energies (9 atoms, 24 k-points, bands at 12 k-points): 7 s on 16 vCPUs (Intel Xeon).", "Together these used 15 vCPU-minutes."]}}